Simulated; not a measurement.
{"formula": "Ca2Pt3O8", "space_group": "R-3m", "property": "relaxed structure and formation energy", "method": {"name": "r²SCAN", "program": "our DFT code", "known_error": "On oxides and halides in our tests, it missed measured formation enthalpies by 0.07 eV per atom and volumes by 1% on average. Its competing phases and elements may have used any of our builds. Put on one zero, their energies agreed within 0.13 meV per atom in nine of ten, but about one magnetic run in fifty ended in another state."}, "notes": ["A learned potential took the relaxation's first steps, and DFT finished it. No distortion of lower symmetry was looked for, except any that an order of spins or orbitals brings, so the crystal may be unstable against one.", "The values with spin–orbit coupling rest on a further run, with no atom moved. All the others leave it out. In our tests on six compounds, our DFT code and VASP differed by 0.01 eV per atom on average in the coupling's effect on the formation energy.", "The hull is built from a list of measured and predicted phases of these elements, in the same method. Most of those were relaxed by a learned potential and then loosely by DFT, which in a few left the potential's cell as it was.", "In our tests the cohesive energies of 22 transition metals missed by 0.4 eV per atom on average, and a compound carries its elements' errors in proportion.", "A label such as O1 counts that element's sites, in the structure's order.", "The formation energy is relative to fcc Ca, fcc Pt and O₂ molecules.", "In our tests on compounds of Rh, Ir, Pd, Pt or Au with oxygen or a halogen, the gap in r²SCAN was typically 30 to 50% narrower than HSE06's, which may itself be too wide."], "structure": {"cell": {"a": 6.223, "c": 15.366}, "sites": [["Ca", "6c", 0, 0, 0.3548], ["Pt", "9d", 0.5, 0, 0.5], ["O", "6c", 0, 0, 0.1045], ["O", "18h", 0.149, 0.851, 0.2377]], "relaxed_in": "r²SCAN", "before_relaxation": {"source": "a measured one from the Crystallography Open Database", "space_group": "R-3m", "cell": {"a": 6.196, "c": 15.404}, "sites": [["Ca", "6c", 0, 0, 0.355], ["Pt", "9d", 0.5, 0, 0.5], ["O", "6c", 0, 0, 0.103], ["O", "18h", 0.1487, 0.8513, 0.2373]]}}, "values": {"formation_energy_eV_per_atom": -1.543, "energy_above_hull_meV_per_atom": 0, "cohesive_energy_eV_per_atom": 4.92, "band_gap_eV": 1.44, "gap_is_direct": false, "least_direct_gap_eV": 1.6, "density_g_per_cm3": 7.67, "volume_Å3_per_atom": 13.21, "magnetic_order": "none", "formation_energy_with_spin_orbit_eV_per_atom": -1.564, "band_gap_with_spin_orbit_eV": 1.5, "least_direct_gap_with_spin_orbit_eV": 1.65, "dimensions_of_bonding": 3, "is_polar": false, "nearest_neighbours_Å": {"Pt–O": 2.03, "Ca–O": 2.29}, "neighbours": {"Ca": "6 O (3 at 2.29 and 3 at 2.41 Å) [distorted CaO₆ trigonal prism]", "Pt": "6 O at 2.03 Å [PtO₆ octahedron, angles 80 to 100°]", "O1": "3 Pt at 2.03 Å", "O2": "2 Pt at 2.03 Å (100° apart) and 2 Ca at 2.29 and 2.41 Å"}, "shortest_distances_of_other_pairs_Å": {"Pt–Pt": 3.11, "Ca–Pt": 3.4, "Ca–Ca": 3.65}, "lowest_mixture_of_other_formulas": [{"formula": "CaPtO3", "space_group": "Cmcm", "share_of_atoms": 0.769, "formation_energy_eV_per_atom": -1.793, "structure_is_from": "the Materials Project"}, {"formula": "PtO2", "space_group": "Pnnm", "share_of_atoms": 0.231, "formation_energy_eV_per_atom": -0.625, "structure_is_from": "the Materials Project"}], "energy_above_that_mixture_meV_per_atom": -19}, "measured": ["Measured at an unlisted temperature: a = 6.196 Å and c = 15.404 Å (Turrillas et al., Journal of Solid State Chemistry 67, 297, 1987; COD 1541069). The relaxed volume is 0.6% larger. In the measured cell, the relaxed fractional coordinates put every atom within 0.03 Å of its measured place.", "Measured: volume 13.13 Å³/atom (diffraction)."], "notes_on_the_results": {"notes": ["Through its 6 O, Ca shares edges with 3 Ca and 3 Pt, and corners with 6 Pt. Through its 6 O, Pt shares edges with 2 Ca and 4 Pt, and corners with 4 Ca.", "Learned potentials relaxed some other structures of this formula and put them higher, and DFT didn't calculate them, so one may still be lower. The nearest are in space groups C2/m and P6_3mc, and are estimated to lie about 15 and 85 meV per atom higher.", "The relaxed crystal is itself among the listed phases, one from the Materials Project, and the Materials Project or the COD lists a sample in its space group.", "No moments survive from a start with parallel spins.", "The band gap is indirect, from Γ to a point near k = (0, 0.38, 0.11). The least direct gap lies at a point near k = (0, 0.33, 0.1). Here k is in the reciprocal axes of the conventional cell."]}, "run_times": {"relaxation_and_ground_state": ["Our DFT code, r²SCAN single point, 3 runs (13 atoms): from 6 s (50 k-points) to 11 s (6×6×6 k-mesh) on 4 vCPUs (AMD EPYC), summing to 25 s.", "Our DFT code, r²SCAN relaxation (13 atoms, 4×4×4 k-mesh, 5 steps): 10 s on 4 vCPUs (AMD EPYC).", "Our DFT code, r²SCAN single point with band energies, 3 runs (13 atoms, 4×4×4 k-mesh): from 8 s (bands at 11 k-points) to 13 s (bands at 61 k-points) on 4 vCPUs (AMD EPYC), summing to 31 s.", "Our DFT code, r²SCAN+SOC single point with band energies (13 atoms, 50 k-points, bands at 11 k-points): 7 s on 16 vCPUs (AMD EPYC).", "Together these used 6.3 vCPU-minutes."]}}